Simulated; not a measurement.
{"formula": "SrCaF4", "space_group": "R-3m", "property": "point defect", "of": {"defect": "F vacancy", "site": ["F", "6c", 0, 0, 0.1292]}, "method": {"name": "r²SCAN supercell at one k-point, searched from several starting structures in PBEsol, corrected for its size, and set against HSE06's band edges", "program": "VASP 6.6.1, with our DFT code for the band edges and the permittivity, and pydefect 0.10.1 for the correction", "known_error": "Seven anion vacancies' levels were 0.6 eV from measured ones on average; formation energies were 0.5 eV off for Schottky and Frenkel pairs, nearly all in halides, and a like calculation of neutral oxygen vacancies was 0.8 eV off."}, "notes": ["The remaining notes are on the crystal's structure and ground state.", "The gap of a halide in r²SCAN is typically 25 to 35% too narrow, by our tests."], "caution": "Some of these results are doubtful; see the notes after them.", "values": {"host_band_gap_eV": 9.04, "stable_charges": [1, 0, -1], "transition_levels": [{"charges": "+1/0", "above_valence_band_eV": 7.52, "below_conduction_band_eV": 1.52}, {"charges": "0/-1", "above_valence_band_eV": 8.48, "below_conduction_band_eV": 0.56}], "formation_energy_with_fermi_level_at_valence_band_top_eV": {"+1": -6.94, "0": 0.58, "-1": 9.06}, "formation_energy_with_fermi_level_in_mid_gap_eV": -2.42, "growth_for_these_energies": {"favours_the_defect": "most", "chemical_potentials_from_elements_at_0_K_eV": {"F": -6.36}, "in_equilibrium_with": ["the phases into which the crystal would decompose, in its place", "elemental Sr", "solid SrF₂ from the Materials Project"]}, "opposite_growth": {"chemical_potentials_from_elements_at_0_K_eV": {"F": -1.09}, "in_equilibrium_with": ["the phases into which the crystal would decompose, in its place", "F₂ gas at 1000 K and 1 bar"], "adds_to_formation_energy_eV": 5.27}, "unpaired_electrons": {"+1": 0, "0": 1, "-1": 0}, "capture_of_a_carrier": {"charge_before": 0, "captures": "hole", "zero_phonon_line_eV": 7.52, "relaxation_energy_eV": 1.77, "mean_phonon_energy_meV": 36, "huang_rhys_factor": 49.0, "classical_barrier_to_nonradiative_capture_eV": 4.68, "emission_peak_if_radiative_eV": 5.75, "emission_width_at_300_K_eV": 0.77}}, "structure": {"cell": {"a": 3.979, "c": 19.408}, "sites": [["Sr", "3a", 0, 0, 0], ["Ca", "3b", 0, 0, 0.5], ["F", "6c", 0, 0, 0.1292], ["F", "6c", 0, 0, 0.3794]], "relaxed_in": "r²SCAN", "starting_structure": "a calculated one from the Alexandria database"}, "ground_state": {"method": "r²SCAN", "program": "our DFT code", "energy_above_hull_meV_per_atom": 15, "magnetic_order": "none"}, "notes_on_the_results": {"notes": ["Charges from +1 to −1 were calculated, in a supercell of 66 atoms whose images lie 10.5 Å apart. There, at one mean-value k-point, away from Γ, VASP relaxed seven defect structures with PBEsol, and then, with r²SCAN, the best at each charge that the defect held. A relaxation stops, often at its first step in the second functional, once it is predicted to gain under 4 meV more in the first or 8 meV in the second, and that gain is counted. One that runs out of steps may have up to 50 meV left. The size correction (after Kumagai and Oba) uses a static permittivity of 6.8 to 7.6 by axis. Of two sites it is on the one that is lowest at a charge of +1, by 0.68 eV in PBEsol. Its other charges were started only there, and on another site its levels may differ.", "Aligned by the mean electrostatic potential, HSE06's valence-band top lies 1.04 eV below r²SCAN's, and its conduction-band bottom 0.37 eV above r²SCAN's, whose gap is 7.62 eV with the supercell's settings. Unless it is said below, a deep level stays put while those edges move, so its depth changes by that edge's shift.", "At a charge of +1, its 3 nearest Ca (at first 2.41 Å away) move about 0.2 Å outwards, its nearest Sr (at first 2.51 Å away) moves about 0.15 Å outwards, and its 6 nearest F (at first 2.72 to 2.81 Å away) move about 0.25 Å inwards. At a charge of 0, with one unpaired electron and 64% of the atoms' spin on one Sr and three Ca, its 3 nearest Ca (at first 2.41 Å away) move about 0.05 Å outwards, its nearest Sr (at first 2.51 Å away) moves by under 0.05 Å on average, and its 6 nearest F (at first 2.72 to 2.81 Å away) move by under 0.05 Å on average. At a charge of −1, its 3 nearest Ca (at first 2.41 Å away) move about 0.05 Å inwards, its nearest Sr (at first 2.51 Å away) moves about 0.1 Å inwards, and its 6 nearest F (at first 2.72 to 2.81 Å away) move about 0.1 Å outwards.", "These energies put the crystal 15 meV per atom above its competing phases of other formulas, which is within the functional's error, so it is taken as level with them, which narrows the chemical potentials' range or fixes them.", "At a charge of 0 the defect can capture a hole from the valence-band top, which frees 7.52 eV. The atoms then move, by 3.6 amu^½ Å in mass-weighted distance, and give 1.77 eV to phonons, so the emission peaks at 5.75 eV. Of that relaxation, 0.64 eV is the correction for the cell's size, mostly for the ions' polarisation beyond it. The motion and its forces are only those within the cell. By the forces that set off that motion, the phonons' mean energy is 36 meV, and so the Huang–Rhys factor is 49. That makes the band 0.59 eV wide at half its height in the cold, and 0.77 eV at 300 K. The two states' parabolas cross 4.7 eV up, which is the classical barrier to capture without light. Any error in HSE06's gap passes into these energies. Stiff modes rule the phonons' mean energy, so the Huang–Rhys factor is a lower bound. The hole is taken from its band's edge, though by this method it first traps itself in this crystal, by 2.08 eV, which would lower the zero-phonon line by as much. In our tests in GaN, this method's emission peaks were 0.15 to 0.9 eV too low.", "F₂ is taken as no richer than at 1000 K and 1 bar, and all else is at 0 K. With the Fermi level less than 6.94 eV above the valence-band top its energy is below zero, so it would form until it had pushed the Fermi level back.", "HSE06 often makes so wide a gap too narrow, by a few tenths of an eV or, in the widest, by over 2 eV, so levels may lie further from one edge or both than is given, and one just inside the true gap may be missed. The edges' error also passes into the formation energies of charged states, and of those with a shallow or localised carrier.", "Another form of this crystal is 1 meV per atom lower, so this one may be unstable to a distortion that this supercell can't hold."]}, "run_times": {"this_property": ["Our DFT code, r²SCAN single point (6 atoms, 108 k-points): 5 s on 4 vCPUs (Intel Xeon).", "Our DFT code, HSE06 single point with band energies (6 atoms, 64 k-points, bands at 1 k-point): 9 s on 16 vCPUs (AMD EPYC).", "Our DFT code, r²SCAN single point with band energies (6 atoms, 256 k-points, bands at 4 k-points): 8 s on 4 vCPUs (Intel Xeon).", "Our DFT code, r²SCAN DFPT Γ-point phonons, permittivity and Born charges with their ground state (6 atoms, 108 k-points, further k-points of its own for the field's response): 30 s on 4 vCPUs (Intel Xeon).", "pydefect, finite-size charge corrections, 8 runs: 2 s each on 4 vCPUs, summing to 16 s.", "Its runs, timed or not, include those on the perfect crystal, and any on an element, but not those behind its hull of competing phases."]}}